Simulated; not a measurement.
{"formula": "K3Hg2Cl7", "space_group": "I4/mmm", "property": "refractive index and optical absorption", "method": {"name": "r²SCAN+rVV10 by independent particles, moved to HSE06's gap, without excitons, local fields, phonons or spin–orbit coupling", "program": "dft", "known_error": "In our tests on 54 crystals with direct gaps over 1.2 eV, it missed the refractive index measured below the gap by 3% on average, while Abbe numbers were about a quarter too high, and absorption near the edge was often only half the measured."}, "notes": ["If p, d or f levels of Hg form a band edge, spin–orbit coupling mixes them, which can brighten a weak or forbidden transition, though not one that parity forbids, and can shrink the spread between polarisations.", "The onsets share the error of HSE06's gap. In our tests on 150 semiconductors to which it gave 1 to 4 eV, HSE06 missed the measured gap by 0.3 eV on average, and was up to about 1 eV too narrow in ionic ones."], "caution": "Some of these results are doubtful; see the notes after them.", "structure": {"cell": {"a": 5.266, "c": 25.383}, "sites": [["K", "2a", 0, 0, 0], ["K", "4e", 0, 0, 0.1755], ["Hg", "4e", 0, 0, 0.3957], ["Cl", "2b", 0, 0, 0.5], ["Cl", "4e", 0, 0, 0.2955], ["Cl", "8g", 0, 0.5, 0.0963]], "relaxed_in": "r²SCAN+rVV10", "starting_structure": "a calculated one from the Alexandria database"}, "values": {"refractive_index_at_long_wavelengths": 1.82, "electronic_permittivity": 3.32, "refractive_index_at_589_nm": 1.9, "refractive_index_at_589_nm_by_polarisation": {"across c": 1.9, "along c": 1.89}, "birefringence_at_long_wavelengths": 0.001, "birefringence_at_589_nm": 0.005, "abbe_number": null, "onset_of_direct_absorption_at_1_per_μm_eV": 3.07, "onset_above_band_gap_eV": 1.37, "onset_of_direct_absorption_at_10_per_μm_eV": 3.59, "direct_absorption_at_589_nm_per_μm": 0, "efficiency_of_an_ideal_solar_cell_0.5_μm_thick_by_direct_absorption_percent": 2.0}, "ground_state": {"method": "r²SCAN+rVV10", "program": "dft", "energy_above_hull_meV_per_atom": 62, "magnetic_order": "none"}, "notes_on_the_results": {"notes": ["Every transition is moved up by 0.78 eV, which makes the least direct gap 3.00 eV, as in HSE06. The band gap in HSE06 is 1.69 eV, and without phonons nothing is absorbed between the two.", "The transition across r²SCAN+rVV10's least direct gap, at Γ, is weak: its Kane energy 2|p|²/m is 0.69 eV, as a mean over polarisations (1.0 across c and 0.00 along c). That is summed over the 2 transitions within about 0.03 eV of the lowest. The first transition at that point whose mean Kane energy is 1 eV or more lies 0.24 eV higher.", "Some polarisation reaches 1 per μm at 3.03 eV, and at 3.20 eV all of them do, a spread of 0.17 eV. By axis, it is first reached at 3.03 eV across c and 3.20 eV along c.", "Up to 10 eV, the mean ε₂, smoothed by 0.1 eV, has peaks of 1.2 at 3.7 eV, 3.0 at 4.9 eV, 2.8 at 5.4 eV and 1.9 at 7.4 eV.", "The mean index rises by 0.0691 from 656 to 486 nm, for an Abbe number of 13.0, which doesn't count, since with phonons the crystal would absorb some of that light across its indirect gap.", "Sunlight (AM1.5G) offers 22.6 mA/cm² above the band gap of 1.69 eV, of which a film 500 nm thick on a mirror, with no reflection at its front, absorbs 1.6 by direct transitions. With only the radiative loss of a perfect absorber with that gap, a film's efficiency would be 2.0%. With so indirect a gap a real film also absorbs with a phonon's help, as silicon does, and could be far more efficient.", "Spin–orbit coupling, which is left out, narrows the band gap by 0.05 eV, but hardly changes the least direct one.", "The remaining notes are on the crystal's structure and ground state.", "At its size, the gap in r²SCAN+rVV10 is typically 20 to 40% too narrow, by our tests, and can be under half the real one."]}, "run_times": {"this_property": ["HSE06 single point with band energies (12 atoms, 75 k-points, bands at 4 k-points): 46 s on 16 vCPUs (Intel Xeon).", "r²SCAN+rVV10 single point with independent-particle optics (12 atoms, 64 k-points, 121 bands, k·p interpolation between the k-points): 86 s on 4 vCPUs (Intel Xeon).", "r²SCAN+rVV10 single point with independent-particle optics (12 atoms, 64 k-points, 1 k-point for the optics, 23 empty bands): 42 s on 4 vCPUs (Intel Xeon).", "Together these used 21 vCPU-minutes."]}}